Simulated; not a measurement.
{"series": "A free film of non-polar orthorhombic (Pbcn) ZrO2 with (110) faces, at its crystal's own lattice, bare", "what_changes": "the thickness", "about": "These values are gathered from the members' own records, and the series may have further members that aren't given here. A pair of members is compared in the methods that have both. The methods disagree on it if two put it in opposite orders, each by more than any stated margin, and it's otherwise too close to tell if one is within that margin. Signs are counted likewise. A percentage is null where the mean size is within the margin. Agreement between methods doesn't show that they're right.", "quantities": [{"quantity": "the mean surface energy of its two faces, in J/m²", "methods_and_checks": ["Single points, in VASP unless another code is named, on r²SCAN+rVV10 structures that the learned potential PET-MAD searched, at 0 K with static nuclei. One-shot HSE06 is HSE06's energy and levels on r²SCAN+rVV10's orbitals, without self-consistency. r²SCAN+rVV10's bare surface energies, as means over Wulff shapes, against 17 measured on oxides, nearly all by calorimetry on powders: 28% off on average (our mark is 25%), and 7 are too large in size; the changes between them are 79% off (mark 50%), and 37 of 49 go the right way. This missed our marks. The measurements disagree too: monoclinic ZrO2 has 3.45 J/m² by its heat of solution (Radha et al., 2009), and 1.93 by that of adsorbing water (Drazin and Castro, 2015). r²SCAN+rVV10's shifts of the outer atoms, against 18 from diffraction on TiO2, Al2O3, MgO and ZnO: 64% off on average (our mark is 40%), and 12 are too large in size; 16 of 18 have the right sign. This missed our marks. A search with twice the effort, from another seed, found a lower form, by over 0.02 J/m², in 0 of 40 bare films that keep their phase. The largest gain was 0.00 J/m², or 0% of their mean surface energy. The records give the forms so found, but a film with no such start may have missed as much."], "members": [{"member": "2 layers", "note": "It keeps its phase only while its symmetry is held. ZrO2's free Pbcn crystal isn't quite a minimum in r²SCAN+rVV10. ", "r²SCAN+rVV10": 1.629, "r²SCAN": 1.433, "PBEsol": 1.296, "LDA": 1.461, "one-shot HSE06": 1.312, "HSE06": 1.31}, {"member": "3 layers", "note": "A film that we count as having left this phase is 0.03 J/m² lower in r²SCAN+rVV10. ZrO2's free Pbcn crystal isn't quite a minimum in r²SCAN+rVV10. ", "r²SCAN+rVV10": 1.644, "r²SCAN": 1.462, "PBEsol": 1.319, "LDA": 1.473, "one-shot HSE06": 1.403, "HSE06": 1.397}, {"member": "4 layers", "note": "A film that we count as having left this phase is 0.07 J/m² lower in r²SCAN+rVV10. ZrO2's free Pbcn crystal isn't quite a minimum in r²SCAN+rVV10. ", "r²SCAN+rVV10": 1.659, "r²SCAN": 1.484, "PBEsol": 1.325, "LDA": 1.459, "one-shot HSE06": 1.439, "HSE06": 1.431}, {"member": "6 layers", "note": "It keeps its phase only while its symmetry is held. ZrO2's free Pbcn crystal isn't quite a minimum in r²SCAN+rVV10. ", "r²SCAN+rVV10": 1.722, "r²SCAN": 1.516, "PBEsol": 1.384, "LDA": 1.551, "one-shot HSE06": 1.385}], "agreement": {"margin": 0.02, "all methods": {"on_each_member's_sign": {"agree": 4, "disagree": 0}, "on_each_pair's_order": {"agree": 1, "disagree": 1, "too_close_to_tell": 4}}, "r²SCAN against r²SCAN+rVV10": {"on_each_member's_sign": {"agree": 4, "disagree": 0}, "on_each_pair's_order": {"agree": 4, "disagree": 0, "too_close_to_tell": 2}, "mean_difference": -0.19, "mean_absolute_difference_as_percent_of_the_mean_size": 11.4, "mean_absolute_difference_in_changes_between_members_as_percent_of_their_mean_size": 36.4}, "PBEsol against r²SCAN+rVV10": {"on_each_member's_sign": {"agree": 4, "disagree": 0}, "on_each_pair's_order": {"agree": 4, "disagree": 0, "too_close_to_tell": 2}, "mean_difference": -0.333, "mean_absolute_difference_as_percent_of_the_mean_size": 20.0, "mean_absolute_difference_in_changes_between_members_as_percent_of_their_mean_size": 13.6}, "LDA against r²SCAN+rVV10": {"on_each_member's_sign": {"agree": 4, "disagree": 0}, "on_each_pair's_order": {"agree": 3, "disagree": 0, "too_close_to_tell": 3}, "mean_difference": -0.177, "mean_absolute_difference_as_percent_of_the_mean_size": 10.7, "mean_absolute_difference_in_changes_between_members_as_percent_of_their_mean_size": 32.7}, "one-shot HSE06 against r²SCAN+rVV10": {"on_each_member's_sign": {"agree": 4, "disagree": 0}, "on_each_pair's_order": {"agree": 2, "disagree": 1, "too_close_to_tell": 3}, "mean_difference": -0.279, "mean_absolute_difference_as_percent_of_the_mean_size": 16.8, "mean_absolute_difference_in_changes_between_members_as_percent_of_their_mean_size": 145.2}, "HSE06 against r²SCAN+rVV10": {"on_each_member's_sign": {"agree": 3, "disagree": 0}, "on_each_pair's_order": {"agree": 1, "disagree": 0, "too_close_to_tell": 2}, "mean_difference": -0.265, "mean_absolute_difference_as_percent_of_the_mean_size": 16.1, "mean_absolute_difference_in_changes_between_members_as_percent_of_their_mean_size": 303.3}}}, {"quantity": "the film's energy over the compound's usual crystal, in meV per cation", "methods_and_checks": ["Single points, in VASP unless another code is named, on r²SCAN+rVV10 structures that the learned potential PET-MAD searched, at 0 K with static nuclei. One-shot HSE06 is HSE06's energy and levels on r²SCAN+rVV10's orbitals, without self-consistency. r²SCAN+rVV10's bare surface energies, as means over Wulff shapes, against 17 measured on oxides, nearly all by calorimetry on powders: 28% off on average (our mark is 25%), and 7 are too large in size; the changes between them are 79% off (mark 50%), and 37 of 49 go the right way. This missed our marks. The measurements disagree too: monoclinic ZrO2 has 3.45 J/m² by its heat of solution (Radha et al., 2009), and 1.93 by that of adsorbing water (Drazin and Castro, 2015). r²SCAN+rVV10's shifts of the outer atoms, against 18 from diffraction on TiO2, Al2O3, MgO and ZnO: 64% off on average (our mark is 40%), and 12 are too large in size; 16 of 18 have the right sign. This missed our marks. A search with twice the effort, from another seed, found a lower form, by over 0.02 J/m², in 0 of 40 bare films that keep their phase. The largest gain was 0.00 J/m², or 0% of their mean surface energy. The records give the forms so found, but a film with no such start may have missed as much."], "members": [{"member": "2 layers", "note": "It keeps its phase only while its symmetry is held. ZrO2's free Pbcn crystal isn't quite a minimum in r²SCAN+rVV10. ", "r²SCAN+rVV10": 1135.3, "r²SCAN": 999.6, "PBEsol": 949.6, "LDA": 1088.5, "one-shot HSE06": 908.2, "HSE06": 911.0}, {"member": "3 layers", "note": "A film that we count as having left this phase is 0.03 J/m² lower in r²SCAN+rVV10. ZrO2's free Pbcn crystal isn't quite a minimum in r²SCAN+rVV10. ", "r²SCAN+rVV10": 810.8, "r²SCAN": 720.0, "PBEsol": 695.6, "LDA": 796.8, "one-shot HSE06": 678.7, "HSE06": 679.9}, {"member": "4 layers", "note": "A film that we count as having left this phase is 0.07 J/m² lower in r²SCAN+rVV10. ZrO2's free Pbcn crystal isn't quite a minimum in r²SCAN+rVV10. ", "r²SCAN+rVV10": 648.0, "r²SCAN": 578.2, "PBEsol": 563.5, "LDA": 642.8, "one-shot HSE06": 547.1, "HSE06": 548.2}, {"member": "6 layers", "note": "It keeps its phase only while its symmetry is held. ZrO2's free Pbcn crystal isn't quite a minimum in r²SCAN+rVV10. ", "r²SCAN+rVV10": 492.4, "r²SCAN": 434.0, "PBEsol": 440.8, "LDA": 513.4, "one-shot HSE06": 390.1}], "agreement": {"margin": 3.0, "all methods": {"on_each_member's_sign": {"agree": 4, "disagree": 0}, "on_each_pair's_order": {"agree": 6, "disagree": 0}}, "r²SCAN against r²SCAN+rVV10": {"on_each_member's_sign": {"agree": 4, "disagree": 0}, "on_each_pair's_order": {"agree": 6, "disagree": 0}, "mean_difference": -88.7, "mean_absolute_difference_as_percent_of_the_mean_size": 11.5, "mean_absolute_difference_in_changes_between_members_as_percent_of_their_mean_size": 12.1}, "PBEsol against r²SCAN+rVV10": {"on_each_member's_sign": {"agree": 4, "disagree": 0}, "on_each_pair's_order": {"agree": 6, "disagree": 0}, "mean_difference": -109.0, "mean_absolute_difference_as_percent_of_the_mean_size": 14.2, "mean_absolute_difference_in_changes_between_members_as_percent_of_their_mean_size": 20.7}, "LDA against r²SCAN+rVV10": {"on_each_member's_sign": {"agree": 4, "disagree": 0}, "on_each_pair's_order": {"agree": 6, "disagree": 0}, "mean_difference": -11.2, "mean_absolute_difference_as_percent_of_the_mean_size": 2.8, "mean_absolute_difference_in_changes_between_members_as_percent_of_their_mean_size": 10.1}, "one-shot HSE06 against r²SCAN+rVV10": {"on_each_member's_sign": {"agree": 4, "disagree": 0}, "on_each_pair's_order": {"agree": 6, "disagree": 0}, "mean_difference": -141.0, "mean_absolute_difference_as_percent_of_the_mean_size": 18.2, "mean_absolute_difference_in_changes_between_members_as_percent_of_their_mean_size": 19.5}, "HSE06 against r²SCAN+rVV10": {"on_each_member's_sign": {"agree": 3, "disagree": 0}, "on_each_pair's_order": {"agree": 3, "disagree": 0}, "mean_difference": -152.0, "mean_absolute_difference_as_percent_of_the_mean_size": 17.5, "mean_absolute_difference_in_changes_between_members_as_percent_of_their_mean_size": 25.5}}}, {"quantity": "the film's gap, in eV", "methods_and_checks": ["Single points, in VASP unless another code is named, on r²SCAN+rVV10 structures that the learned potential PET-MAD searched, at 0 K with static nuclei. One-shot HSE06 is HSE06's energy and levels on r²SCAN+rVV10's orbitals, without self-consistency. The crystals' ionisation energies in HSE06, one-shot or self-consistent, against 9 from photoemission on oxides and GaN: 7% off on average (our mark is 10%), and 3 are too large in size; the changes between them are 71% off (mark 50%), and 24 of 27 go the right way. This missed our marks. A search with twice the effort, from another seed, found a lower form, by over 0.02 J/m², in 0 of 40 bare films that keep their phase. The largest gain was 0.00 J/m², or 0% of their mean surface energy. The records give the forms so found, but a film with no such start may have missed as much. One-shot gaps are wider than self-consistent ones by 10% in TiO2, 32% in CeO2, and within 5% of them in our other compounds that had both."], "members": [{"member": "2 layers", "note": "It keeps its phase only while its symmetry is held. ZrO2's free Pbcn crystal isn't quite a minimum in r²SCAN+rVV10. ", "r²SCAN+rVV10": 4.54, "one-shot HSE06": 5.75, "HSE06": 5.64}, {"member": "3 layers", "note": "A film that we count as having left this phase is 0.03 J/m² lower in r²SCAN+rVV10. ZrO2's free Pbcn crystal isn't quite a minimum in r²SCAN+rVV10. ", "r²SCAN+rVV10": 4.22, "one-shot HSE06": 5.41, "HSE06": 5.31}, {"member": "4 layers", "note": "A film that we count as having left this phase is 0.07 J/m² lower in r²SCAN+rVV10. ZrO2's free Pbcn crystal isn't quite a minimum in r²SCAN+rVV10. ", "r²SCAN+rVV10": 4.22, "one-shot HSE06": 5.41, "HSE06": 5.3}, {"member": "6 layers", "note": "It keeps its phase only while its symmetry is held. ZrO2's free Pbcn crystal isn't quite a minimum in r²SCAN+rVV10. ", "r²SCAN+rVV10": 4.35, "one-shot HSE06": 5.56}], "agreement": {"margin": 0.05, "all methods": {"on_each_member's_sign": {"agree": 4, "disagree": 0}, "on_each_pair's_order": {"agree": 5, "disagree": 0, "too_close_to_tell": 1}}, "one-shot HSE06 against r²SCAN+rVV10": {"on_each_member's_sign": {"agree": 4, "disagree": 0}, "on_each_pair's_order": {"agree": 5, "disagree": 0, "too_close_to_tell": 1}, "mean_difference": 1.2, "mean_absolute_difference_as_percent_of_the_mean_size": 27.7, "mean_absolute_difference_in_changes_between_members_as_percent_of_their_mean_size": 7.3}, "HSE06 against r²SCAN+rVV10": {"on_each_member's_sign": {"agree": 3, "disagree": 0}, "on_each_pair's_order": {"agree": 2, "disagree": 0, "too_close_to_tell": 1}, "mean_difference": 1.09, "mean_absolute_difference_as_percent_of_the_mean_size": 25.2, "mean_absolute_difference_in_changes_between_members_as_percent_of_their_mean_size": 6.2}}}, {"quantity": "the crystal's ionisation energy through the film's faces, as their mean, in eV", "methods_and_checks": ["Single points, in VASP unless another code is named, on r²SCAN+rVV10 structures that the learned potential PET-MAD searched, at 0 K with static nuclei. One-shot HSE06 is HSE06's energy and levels on r²SCAN+rVV10's orbitals, without self-consistency. The crystals' ionisation energies in HSE06, one-shot or self-consistent, against 9 from photoemission on oxides and GaN: 7% off on average (our mark is 10%), and 3 are too large in size; the changes between them are 71% off (mark 50%), and 24 of 27 go the right way. This missed our marks. A search with twice the effort, from another seed, found a lower form, by over 0.02 J/m², in 0 of 40 bare films that keep their phase. The largest gain was 0.00 J/m², or 0% of their mean surface energy. The records give the forms so found, but a film with no such start may have missed as much. One-shot gaps are wider than self-consistent ones by 10% in TiO2, 32% in CeO2, and within 5% of them in our other compounds that had both."], "members": [{"member": "2 layers", "note": "It keeps its phase only while its symmetry is held. ZrO2's free Pbcn crystal isn't quite a minimum in r²SCAN+rVV10. ", "r²SCAN+rVV10": 6.68, "one-shot HSE06": 7.44, "HSE06": 7.4}, {"member": "3 layers", "note": "A film that we count as having left this phase is 0.03 J/m² lower in r²SCAN+rVV10. ZrO2's free Pbcn crystal isn't quite a minimum in r²SCAN+rVV10. ", "r²SCAN+rVV10": 6.66, "one-shot HSE06": 7.42, "HSE06": 7.35}, {"member": "4 layers", "note": "A film that we count as having left this phase is 0.07 J/m² lower in r²SCAN+rVV10. ZrO2's free Pbcn crystal isn't quite a minimum in r²SCAN+rVV10. ", "r²SCAN+rVV10": 6.6, "one-shot HSE06": 7.36, "HSE06": 7.29}, {"member": "6 layers", "note": "It keeps its phase only while its symmetry is held. ZrO2's free Pbcn crystal isn't quite a minimum in r²SCAN+rVV10. ", "r²SCAN+rVV10": 6.57, "one-shot HSE06": 7.33}], "agreement": {"margin": 0.05, "all methods": {"on_each_member's_sign": {"agree": 4, "disagree": 0}, "on_each_pair's_order": {"agree": 4, "disagree": 0, "too_close_to_tell": 2}}, "one-shot HSE06 against r²SCAN+rVV10": {"on_each_member's_sign": {"agree": 4, "disagree": 0}, "on_each_pair's_order": {"agree": 4, "disagree": 0, "too_close_to_tell": 2}, "mean_difference": 0.76, "mean_absolute_difference_as_percent_of_the_mean_size": 11.5, "mean_absolute_difference_in_changes_between_members_as_percent_of_their_mean_size": 0.0}, "HSE06 against r²SCAN+rVV10": {"on_each_member's_sign": {"agree": 3, "disagree": 0}, "on_each_pair's_order": {"agree": 2, "disagree": 0, "too_close_to_tell": 1}, "mean_difference": 0.7, "mean_absolute_difference_as_percent_of_the_mean_size": 10.5, "mean_absolute_difference_in_changes_between_members_as_percent_of_their_mean_size": 37.5}}}, {"quantity": "the mean surface stress, in N/m", "methods_and_checks": ["Single points, in VASP unless another code is named, on r²SCAN+rVV10 structures that the learned potential PET-MAD searched, at 0 K with static nuclei. One-shot HSE06 is HSE06's energy and levels on r²SCAN+rVV10's orbitals, without self-consistency. It hasn't been checked against measurements. A search with twice the effort, from another seed, found a lower form, by over 0.02 J/m², in 0 of 40 bare films that keep their phase. The largest gain was 0.00 J/m², or 0% of their mean surface energy. The records give the forms so found, but a film with no such start may have missed as much."], "members": [{"member": "2 layers", "note": "It keeps its phase only while its symmetry is held. ZrO2's free Pbcn crystal isn't quite a minimum in r²SCAN+rVV10. ", "r²SCAN+rVV10": -1.76}, {"member": "3 layers", "note": "A film that we count as having left this phase is 0.03 J/m² lower in r²SCAN+rVV10. ZrO2's free Pbcn crystal isn't quite a minimum in r²SCAN+rVV10. ", "r²SCAN+rVV10": 1.7}, {"member": "4 layers", "note": "A film that we count as having left this phase is 0.07 J/m² lower in r²SCAN+rVV10. ZrO2's free Pbcn crystal isn't quite a minimum in r²SCAN+rVV10. ", "r²SCAN+rVV10": 2.06}, {"member": "6 layers", "note": "It keeps its phase only while its symmetry is held. ZrO2's free Pbcn crystal isn't quite a minimum in r²SCAN+rVV10. ", "r²SCAN+rVV10": -1.83}]}]}